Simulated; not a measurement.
{"formula": "Ba2CuZn2P3", "space_group": "P6_3/mmc", "property": "relaxed structure and formation energy", "method": {"name": "r²SCAN", "program": "dft", "known_error": "On compounds other than oxides and halides in our tests, it missed measured formation enthalpies by 0.06 eV per atom and volumes by 1.6% on average. Its competing phases and elements may have used one too. Put on one zero, their energies agreed within 0.13 meV per atom in nine of ten, but about one magnetic run in fifty ended in another state."}, "notes": ["A learned potential took the relaxation's first steps, and DFT finished it. No distortion of lower symmetry was looked for, except any that an order of spins or orbitals brings, so the crystal may be unstable against one.", "The hull is built from a list of measured and predicted phases of these elements, in the same method. Most of those were relaxed by a learned potential and then loosely by DFT, which in a few left the potential's cell as it was.", "In our tests the cohesive energies of 22 transition metals missed by 0.4 eV per atom on average, and a compound carries its elements' errors in proportion.", "A label such as P1 counts that element's sites, in the structure's order.", "The formation energy is relative to bcc Ba, fcc Cu, hcp Zn and black P (measured enthalpies usually start from red P or else from white P, which lies higher).", "Our list of phases has no other structure of this formula, so none was compared."], "caution": "Some of these results are doubtful; see the notes after them.", "structure": {"cell": {"a": 4.163, "c": 24.064}, "sites": [["Ba", "4e", 0, 0, 0.1541], ["Cu", "2c", "1/3", "2/3", 0.25], ["Zn", "4f", "1/3", "2/3", 0.5383], ["P", "2d", "1/3", "2/3", 0.75], ["P", "4f", "1/3", "2/3", 0.0654]], "relaxed_in": "r²SCAN", "before_relaxation": {"source": "a calculated one, made by putting other elements into a structure from the Materials Project or the Crystallography Open Database and relaxing it with the learned potential PET-OMat", "space_group": "P6_3/mmc", "cell": {"a": 4.205, "c": 24.169}, "sites": [["Ba", "4e", 0, 0, 0.1539], ["Cu", "2c", "1/3", "2/3", 0.25], ["Zn", "4f", "1/3", "2/3", 0.5384], ["P", "2d", "1/3", "2/3", 0.75], ["P", "4f", "1/3", "2/3", 0.0658]]}}, "values": {"formation_energy_eV_per_atom": -0.833, "energy_above_hull_meV_per_atom": 27, "cohesive_energy_eV_per_atom": 3.47, "band_gap_eV": 0.1, "gap_is_direct": false, "least_direct_gap_eV": 0.33, "density_g_per_cm3": 5.17, "volume_Å3_per_atom": 22.57, "magnetic_order": "none", "dimensions_of_bonding": 3, "is_polar": false, "nearest_neighbours_Å": {"Cu–P": 2.4, "Zn–P": 2.49, "Ba–P": 3.21}, "neighbours": {"Ba": "6 P (3 at 3.21 and 3 at 3.33 Å) and 3 Cu at 3.33 Å [BaP₆ octahedron, angles 77 to 101°]", "Cu": "3 P at 2.40 Å [CuP₃ trigonal plane]", "Zn": "4 P (3 at 2.49 and 1 at 2.50 Å) and 3 Zn at 3.03 Å [ZnP₄ tetrahedron, angles 105 to 113°]", "P1": "3 Cu at 2.40 Å and 6 Ba at 3.33 Å", "P2": "4 Zn (3 at 2.49 and 1 at 2.50 Å) and 3 Ba at 3.21 Å"}, "shortest_distances_of_other_pairs_Å": {"Ba–Zn": 3.68}, "lowest_mixture_of_other_formulas": [{"formula": "BaZn2P2", "space_group": "Pnma", "share_of_atoms": 0.625, "formation_energy_eV_per_atom": -0.845, "structure_is_by_analogy": true}, {"formula": "BaCuP", "space_group": "P6_3/mmc", "share_of_atoms": 0.375, "formation_energy_eV_per_atom": -0.886, "structure_is_from": "the Materials Project"}], "energy_above_that_mixture_meV_per_atom": 27}, "notes_on_the_results": {"notes": ["With a gap as narrow as this crystal's, r²SCAN can put the wrong valley lowest, as it does in Ge.", "Through its 6 P, Ba shares a face with 1 Ba, edges with 6 Ba, 3 Cu and 3 Zn, and corners with 6 Ba (Ba–P–Ba 138°), 3 Cu and 6 Zn. Through its 3 P, Cu shares edges with 6 Ba, and corners with 6 Ba and 6 Cu (Cu–P–Cu 120°). Through its 4 P, Zn shares edges with 3 Ba and 3 Zn, and corners with 6 Ba and 6 Zn (Zn–P–Zn 113°).", "No moments survive from a start with parallel spins.", "The band gap is indirect, from Γ to M. The least direct gap lies at Γ.", "In r²SCAN, a gap as narrow as this crystal's is often half the real one, or less."]}, "run_times": {"relaxation_and_ground_state": ["The learned potential PET-MAD, first guess at the structure, which DFT may not use (16 atoms): 9 s on 4 vCPUs (Intel Xeon).", "r²SCAN single point, 5 runs (16 atoms): from 7 s (36 k-points, light settings) to 25 s (200 k-points) on 4 vCPUs (AMD EPYC), summing to 75 s.", "r²SCAN relaxation (16 atoms, 162 k-points, 4 steps): 12 s on 16 vCPUs (AMD EPYC).", "r²SCAN single point with band energies (16 atoms, 128 k-points, bands at 67 k-points): 17 s on 16 vCPUs (AMD EPYC).", "r²SCAN single point with band energies, 2 runs (16 atoms, 128 k-points): 20 s (bands at 10 k-points) and 22 s (bands at 18 k-points) on 4 vCPUs (AMD EPYC).", "Together these used 16 vCPU-minutes."]}}